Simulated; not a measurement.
{"formula": "C7H13FeNO9", "space_group": "P-1", "property": "electric field gradients and quadrupole couplings", "method": {"name": "r²SCAN+U+rVV10 (U = 2.5 eV on Fe)", "program": "dft", "known_error": "In our tests on 74 crystals, none a known magnet or with a U, 83 quadrupole couplings lay typically 10% from the measured ones, but small ones can be far off, and in four salts with nearly degenerate d orbitals Fe's Mössbauer splittings were mostly 1.6 to 3 times too large."}, "notes": ["The gradients are for atoms at rest. Vzz is the tensor's principal value of largest size. A coupling is the size of eQVzz/h, for the isotope's tabulated quadrupole moment Q (Stone, IAEA, INDC(NDS)-0833, 2021). A site's number counts its element's sites in the structure's order.", "The gradients are those of the magnetic state, whose order, uneven filling of the orbitals or slight distortion can give a site a gradient or an asymmetry that the structure's symmetry forbids. Where it makes a site's atoms differ, the largest is given. An NQR line leaves out the hyperfine field of that order, which would split it.", "Our tests had no ²H, and no ¹⁴N in a molecule. Where water or a CH₃, NH₃ or NH₄ group turns, a measured coupling is an average, and can be far smaller.", "The remaining notes are on the crystal's structure and ground state.", "In our tests on oxides, the gap in r²SCAN with a U missed measured ones by 0.5 eV on average, and was about as often too wide as too narrow.", "r²SCAN+U+rVV10 can choose the wrong magnetic order, or give one to a crystal that really has none."], "caution": "Some of these results are doubtful; see the notes after them.", "structure": {"cell": {"a": 6.989, "b": 9.016, "c": 8.962, "alpha": 89.27, "beta": 99.72, "gamma": 107.84}, "sites": [["N", "2i", 0.1031, 0.2483, 0.9666], ["H", "2i", 0.01, 0.5459, 0.3334], ["H", "2i", -0.0702, 0.1417, 0.302], ["H", "2i", 0.0677, 0.772, 0.5518], ["H", "2i", 0.2276, 0.672, 0.8381], ["H", "2i", 0.202, 0.1466, 0.4963], ["H", "2i", 0.3548, 0.566, 0.4464], ["H", "2i", 0.3479, 0.049, 0.8759], ["H", "2i", 0.2854, 0.336, 0.1722], ["H", "2i", 0.304, 0.8889, 0.9539], ["H", "2i", 0.3845, 0.4927, 0.6058], ["H", "2i", 0.4224, 0.7387, 0.6338], ["H", "2i", 0.3807, 0.2141, 0.6349], ["H", "2i", 0.4024, 0.1233, 0.265], ["Fe", "1a", 0, 0, 0], ["Fe", "1f", 0.5, 0, 0.5], ["C", "2i", 0.0186, 0.2817, 0.8287], ["C", "2i", 0.0599, 0.4322, 0.7784], ["C", "2i", 0.1337, 0.8539, 0.2635], ["C", "2i", 0.1912, 0.5534, 0.875], ["C", "2i", 0.2255, 0.3654, 0.0599], ["C", "2i", 0.273, 0.5209, 0.0196], ["C", "2i", 0.4048, 0.6503, 0.1311], ["O", "2i", 0.021, 0.2175, 0.3794], ["O", "2i", 0.1582, -0.0115, 0.2099], ["O", "2i", 0.2366, 0.9573, 0.8954], ["O", "2i", 0.2326, 0.8281, 0.3853], ["O", "2i", 0.3052, 0.1192, 0.5712], ["O", "2i", 0.3264, 0.5657, 0.5487], ["O", "2i", 0.433, 0.7878, 0.0892], ["O", "2i", 0.4579, 0.8462, 0.6787], ["O", "2i", 0.4772, 0.6137, 0.2602]], "relaxed_in": "r²SCAN+U+rVV10 (U = 2.5 eV on Fe)", "starting_structure": "a measured one from the Crystallography Open Database"}, "values": {"sites": {"N": {"Vzz_1e21_V_per_m2": -7.7, "asymmetry": 0.2, "Vzz_axis": "at 58° to its shortest bond (to C)", "isotope": "14N", "quadrupole_coupling_size_MHz": 3.81, "highest_NQR_line_MHz": 3.04}, "H1": {"Vzz_1e21_V_per_m2": 2.81, "asymmetry": 0.04, "isotope": "2H", "quadrupole_coupling_size_MHz": 0.194, "highest_NQR_line_MHz": 0.147}, "H2": {"Vzz_1e21_V_per_m2": 3.78, "asymmetry": 0.12, "isotope": "2H", "quadrupole_coupling_size_MHz": 0.261, "highest_NQR_line_MHz": 0.204}, "H3": {"Vzz_1e21_V_per_m2": 4.02, "asymmetry": 0.12, "isotope": "2H", "quadrupole_coupling_size_MHz": 0.278, "highest_NQR_line_MHz": 0.217}, "H4": {"Vzz_1e21_V_per_m2": 2.8, "asymmetry": 0.03, "isotope": "2H", "quadrupole_coupling_size_MHz": 0.193, "highest_NQR_line_MHz": 0.146}, "H5": {"Vzz_1e21_V_per_m2": 3.16, "asymmetry": 0.13, "isotope": "2H", "quadrupole_coupling_size_MHz": 0.218, "highest_NQR_line_MHz": 0.171}, "H6": {"Vzz_1e21_V_per_m2": 3.92, "asymmetry": 0.11, "isotope": "2H", "quadrupole_coupling_size_MHz": 0.271, "highest_NQR_line_MHz": 0.211}, "H7": {"Vzz_1e21_V_per_m2": 3.29, "asymmetry": 0.14, "isotope": "2H", "quadrupole_coupling_size_MHz": 0.227, "highest_NQR_line_MHz": 0.178}, "H8": {"Vzz_1e21_V_per_m2": 2.8, "asymmetry": 0.07, "isotope": "2H", "quadrupole_coupling_size_MHz": 0.194, "highest_NQR_line_MHz": 0.149}, "H9": {"Vzz_1e21_V_per_m2": 3.37, "asymmetry": 0.13, "isotope": "2H", "quadrupole_coupling_size_MHz": 0.233, "highest_NQR_line_MHz": 0.182}, "H10": {"Vzz_1e21_V_per_m2": 3.82, "asymmetry": 0.12, "isotope": "2H", "quadrupole_coupling_size_MHz": 0.264, "highest_NQR_line_MHz": 0.206}, "H11": {"Vzz_1e21_V_per_m2": 2.79, "asymmetry": 0.11, "isotope": "2H", "quadrupole_coupling_size_MHz": 0.193, "highest_NQR_line_MHz": 0.15}, "H12": {"Vzz_1e21_V_per_m2": 3.21, "asymmetry": 0.13, "isotope": "2H", "quadrupole_coupling_size_MHz": 0.222, "highest_NQR_line_MHz": 0.173}, "H13": {"Vzz_1e21_V_per_m2": 3.56, "asymmetry": 0.09, "isotope": "2H", "quadrupole_coupling_size_MHz": 0.246, "highest_NQR_line_MHz": 0.19}, "Fe1": {"Vzz_1e21_V_per_m2": 17.8, "asymmetry": 0.3}, "Fe2": {"Vzz_1e21_V_per_m2": 16.9, "asymmetry": 0.47}, "C1": {"Vzz_1e21_V_per_m2": 2.27, "asymmetry": 0.93}, "C2": {"Vzz_1e21_V_per_m2": 3.61, "asymmetry": 0.15}, "C3": {"Vzz_1e21_V_per_m2": 3.5, "asymmetry": 0.42}, "C4": {"Vzz_1e21_V_per_m2": 4.17, "asymmetry": 0.1}, "C5": {"Vzz_1e21_V_per_m2": 3.17, "asymmetry": 0.74}, "C6": {"Vzz_1e21_V_per_m2": 2.79, "asymmetry": 0.31}, "C7": {"Vzz_1e21_V_per_m2": 3.59, "asymmetry": 0.22}, "O1": {"Vzz_1e21_V_per_m2": -14.2, "asymmetry": 0.81, "isotope": "17O", "quadrupole_coupling_size_MHz": 8.76, "highest_NQR_line_MHz": 2.39}, "O2": {"Vzz_1e21_V_per_m2": 10.6, "asymmetry": 0.99, "isotope": "17O", "quadrupole_coupling_size_MHz": 6.53, "highest_NQR_line_MHz": 1.73}, "O3": {"Vzz_1e21_V_per_m2": -12.8, "asymmetry": 0.76, "isotope": "17O", "quadrupole_coupling_size_MHz": 7.91, "highest_NQR_line_MHz": 2.18}, "O4": {"Vzz_1e21_V_per_m2": -12.3, "asymmetry": 0.54, "isotope": "17O", "quadrupole_coupling_size_MHz": 7.63, "highest_NQR_line_MHz": 2.18}, "O5": {"Vzz_1e21_V_per_m2": -12.6, "asymmetry": 0.75, "isotope": "17O", "quadrupole_coupling_size_MHz": 7.83, "highest_NQR_line_MHz": 2.16}, "O6": {"Vzz_1e21_V_per_m2": -13.9, "asymmetry": 0.87, "isotope": "17O", "quadrupole_coupling_size_MHz": 8.62, "highest_NQR_line_MHz": 2.33}, "O7": {"Vzz_1e21_V_per_m2": -13.0, "asymmetry": 0.54, "isotope": "17O", "quadrupole_coupling_size_MHz": 8.05, "highest_NQR_line_MHz": 2.3}, "O8": {"Vzz_1e21_V_per_m2": -11.3, "asymmetry": 0.95, "isotope": "17O", "quadrupole_coupling_size_MHz": 6.97, "highest_NQR_line_MHz": 1.86}, "O9": {"Vzz_1e21_V_per_m2": -12.9, "asymmetry": 0.63, "isotope": "17O", "quadrupole_coupling_size_MHz": 7.96, "highest_NQR_line_MHz": 2.24}}}, "ground_state": {"method": "r²SCAN+U+rVV10", "program": "dft", "energy_above_hull_meV_per_atom": 100, "magnetic_order": "ferrimagnetic", "kind_of_order_is_decided_in_this_method": false}, "notes_on_the_results": {"notes": ["By Löwdin's projections, N's p orbital along the axis of Vzz holds 1.58 electrons, and the two across it 1.18 each on average. These counts move charge from anions to cations, so they compare only between sites with like neighbours, and to about 0.03 electron. In our tests such counts followed large changes of a gradient, but not always those of about 10%.", "Where the asymmetry is near 1, Vzz's sign and axis say little.", "The remaining notes are on the crystal's structure and ground state.", "Its volume ends 7% smaller and its cell's c ends 8% shorter than in the measured structure from which it began. The calculation leaves out thermal and zero-point expansion.", "The magnetic order is undecided, since the lowest states are too close to rank with confidence. Its opposed Fe moments are equal, as in an antiferromagnet, and it counts as ferrimagnetic only because no symmetry relates their sites.", "The electrons with a U may settle in several states, and this is the lowest that a search found in this cell."]}, "run_times": {"this_property": ["r²SCAN+U+rVV10 single point with electric field gradients (62 atoms, 96 k-points, spin-polarised): 2.4 min on 16 vCPUs (AMD EPYC).", "r²SCAN+U+rVV10 single point (62 atoms, 96 k-points, spin-polarised): 3.3 min on 16 vCPUs (AMD EPYC).", "Together these used 91 vCPU-minutes."]}}